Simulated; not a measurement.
{"formula": "CoIr3", "space_group": "Pmmn", "property": "relaxed structure and formation energy", "method": {"name": "r²SCAN", "program": "dft", "known_error": "On magnetic metals in our tests, it missed measured formation enthalpies by 0.08 eV per atom and volumes by 2% on average. Its competing phases and elements may have used any of our builds. Put on one zero, their energies agreed within 0.13 meV per atom in nine of ten, but about one magnetic run in fifty ended in another state."}, "notes": ["A learned potential took the relaxation's first steps, and DFT finished it. No distortion of lower symmetry was looked for, except any that an order of spins or orbitals brings, so the crystal may be unstable against one.", "The values with spin–orbit coupling rest on a further run, with no atom moved and the spins started along c. All the others leave it out.", "The hull is built from a list of measured and predicted phases of these elements, in the same method. Most of those were relaxed by a learned potential and then loosely by DFT, which in a few left the potential's cell as it was.", "In our tests the cohesive energies of 22 transition metals missed by 0.4 eV per atom on average, and a compound carries its elements' errors in proportion.", "The states at the Fermi level are averaged over about 0.1 eV.", "A label such as Ir1 counts that element's sites, in the structure's order.", "The formation energy is relative to ferromagnetic fcc Co (lower in r²SCAN than its usual form) and fcc Ir.", "r²SCAN puts the magnetic metals Cr, Fe and Co too low in energy beside many of their compounds, so one that has been made can seem unstable, most of all where that element is among its competing phases. In our tests, the formation energies of CoSb, Co₂P, Zr₂Co, HfCo₂, FeGe, FeSi and Cr₃Si lay about 0.1 to 0.2 eV per atom above measured ones, but those of Pt's alloys with Cr or Fe (CrPt₃, FePt, FePt₃ and Fe₃Pt) lay about as far below.", "r²SCAN can give a metal moments that are too large, or that the real one lacks, and can choose the wrong order."], "values": {"formation_energy_eV_per_atom": 0.036, "energy_above_hull_meV_per_atom": 36, "cohesive_energy_eV_per_atom": 6.49, "band_gap_eV": 0.0, "states_at_fermi_level_per_eV_per_atom": 0.85, "unenhanced_sommerfeld_coefficient_mJ_per_K2_per_mol_of_atoms": 2.0, "density_g_per_cm3": 19.5, "volume_Å3_per_atom": 13.53, "magnetic_order": "ferromagnetic", "kind_of_order_is_decided_in_this_method": true, "net_moment_μB_per_formula_unit": 2.9, "formation_energy_with_spin_orbit_eV_per_atom": 0.032, "band_gap_with_spin_orbit_eV": 0.0, "states_at_fermi_level_with_spin_orbit_per_eV_per_atom": 0.85, "dimensions_of_bonding": 3, "is_polar": false, "nearest_neighbours_Å": {"Co–Ir": 2.65, "Ir–Ir": 2.65}, "neighbours": {"Co": "12 Ir (6 at 2.65, 4 at 2.69 and 2 at 2.70 Å) [anticuboctahedron]", "Ir1": "8 Ir (2 at 2.65, 4 at 2.67 and 2 at 2.71 Å) and 4 Co (2 at 2.65 and 2 at 2.70 Å) [anticuboctahedron]", "Ir2": "8 Ir at 2.65 to 2.72 Å and 4 Co (2 at 2.65 and 2 at 2.69 Å) [anticuboctahedron]"}, "shortest_distances_of_other_pairs_Å": {"Co–Co": 3.8}, "lowest_mixture_of_other_formulas": [{"formula": "Ir", "share_of_atoms": 0.75}, {"formula": "Co", "share_of_atoms": 0.25}], "energy_above_that_mixture_meV_per_atom": 36}, "structure": {"origin_choice": 2, "cell": {"a": 4.32, "b": 5.397, "c": 4.643}, "sites": [["Co", "2a", 0.25, 0.25, 0.1697], ["Ir", "2b", 0.25, 0.75, 0.161], ["Ir", "4e", 0.25, 0.5016, 0.669]], "relaxed_in": "r²SCAN", "before_relaxation": {"source": "a calculated one from the Alexandria database", "space_group": "Pmmn", "origin_choice": 2, "cell": {"a": 4.343, "b": 5.433, "c": 4.673}, "sites": [["Co", "2a", 0.25, 0.25, 0.1702], ["Ir", "2b", 0.25, 0.75, 0.1597], ["Ir", "4e", 0.25, 0.5027, 0.6685]]}}, "notes_on_the_results": {"notes": ["Another structure of this formula, one built by analogy with a form of NiIr₃, in space group I4/mmm, lies 34 meV per atom below the crystal. That structure has a formation energy of 0.003 eV per atom and 13.6 Å³ per atom, and is listed with 4 atoms in its primitive cell. On its own mesh of k-points, that structure's gap is zero in r²SCAN."]}, "run_times": {"relaxation_and_ground_state": ["The learned potential PET-OMat, first guess at the structure, which DFT may not use (8 atoms): 8 s on 4 vCPUs (AMD EPYC).", "r²SCAN single point, 9 runs (8 atoms): from 9 s (420 k-points, light settings) to 33 s (420 k-points, spin-polarised, light settings) on 4 vCPUs (AMD EPYC), summing to 2.8 min.", "r²SCAN single point, 13 runs (spin-polarised): from 11 s (16 atoms, 210 k-points, light settings) to 93 s (32 atoms, 216 k-points) on 16 vCPUs, summing to 5.7 min.", "r²SCAN relaxation, 4 runs (spin-polarised): from 14 s (8 atoms, 360 k-points, 5 steps) to 91 s (32 atoms, 100 k-points, 4 steps) on 16 vCPUs (AMD EPYC), summing to 2.8 min.", "r²SCAN single point with band energies (8 atoms, 864 k-points, bands at 342 k-points, spin-polarised): 24 s on 16 vCPUs (AMD EPYC).", "r²SCAN single point with density of states (8 atoms, 216 k-points, 1,728-point k-mesh for the density of states, spin-polarised): 16 s on 16 vCPUs (AMD EPYC).", "r²SCAN+SOC single point with density of states (8 atoms, 216 k-points, 1,728-point k-mesh for the density of states): 48 s on 16 vCPUs (AMD EPYC).", "Together these used 2.9 vCPU-hours."]}}